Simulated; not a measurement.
{"formula": "Hf4NiGe4", "space_group": "C2/m", "property": "band gap", "method": {"name": "HSE06, without phonons or spin–orbit coupling", "program": "dft", "known_error": "In our tests HSE06 closed several narrow gaps, of up to 0.3 eV, and an optical one of 0.75 eV. A zero can also be false where the real crystal has a lower symmetry."}, "structure": {"cell": {"a": 9.87, "b": 3.751, "c": 8.854, "beta": 109.73}, "sites": [["Hf", "4i", 0.1042, 0, 0.3787], ["Hf", "4i", 0.2482, 0, 0.8481], ["Ni", "2a", 0, 0, 0], ["Ge", "4i", 0.3758, 0, 0.3867], ["Ge", "4i", 0.4651, 0, 0.1448]], "relaxed_in": "r²SCAN", "starting_structure": "a calculated one, made by putting other elements into a structure from the Materials Project or the Crystallography Open Database and relaxing it with the learned potential PET-OMat"}, "values": {"band_gap_eV": 0.0}, "ground_state": {"method": "r²SCAN", "program": "dft", "energy_above_hull_meV_per_atom": 43, "band_gap_eV": 0.0, "band_gap_with_spin_orbit_eV": 0.0, "magnetic_order": "none"}, "run_times": {"this_property": ["HSE06 single point with band energies (9 atoms, 98 k-points, bands at 14 k-points): 23 s on 16 vCPUs (AMD EPYC)."]}}